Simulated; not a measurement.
{"formula": "La2RuGa12", "space_group": "P4/nbm", "property": "orbital make-up of the electronic states", "method": {"name": "r²SCAN, with Löwdin's projections of the states", "program": "our DFT code", "known_error": "In our tests on 61 crystals, our DFT code and VASP agreed within 0.05 eV on a centre and 1 point on a share nine times in ten, but another choice of orbitals often changes a share by 10 to 60% of itself, and typically moves a centre by 0.1 eV, or by 0.3 for an early metal's d and 0.7 for a metal's p."}, "notes": ["Our DFT code projects the states on free atoms' orbitals, made orthogonal by Löwdin's method, and our own script averages over energy, so counts and shares are approximate.", "A shell's centre is the mean energy of the middle 80% of its filled states, over all its element's atoms, and its marks are the means around their 10% and 90% points. Its count includes its share of the bonds, so a formally empty shell has one too.", "Energies are from the Fermi level, and states are counted down to −12 eV, or −17 for La 5d, Ga 4s and Ga 4p. A shell may have gaps between its marks, so its centre is a mean and needn't be a level. Weight in a distant band can pull a mark far out, and the centre too.", "Densities of states are of both spins, and are converged to about 5%, except beside narrow peaks and in dips. Those at the Fermi level are averaged over about 0.1 eV, so beside a steep edge they take in its tail.", "The rest of the states lies in shells that aren't named, such as most elements' outer s, or in no orbital, as between the atoms. Most metals' empty p shells aren't projected on, so their neighbours' counts and shares take in part of that weight.", "The d shell of La is wide enough to take in part of the neighbours' states, so its weight in the filled states and at the Fermi level can be too high.", "The f shell of La is empty in the free atom, so its count is mixed in from other states, and its weight in the filled states and at the Fermi level depends much on the projection."], "caution": "The crystal's structure or ground state is in some doubt; see the notes after the results.", "structure": {"origin_choice": 2, "cell": {"a": 6.067, "c": 15.958}, "sites": [["La", "4h", 0.75, 0.25, 0.2422], ["Ru", "2c", 0.75, 0.25, 0], ["Ga", "4g", 0.25, 0.25, 0.1838], ["Ga", "4g", 0.25, 0.25, 0.3378], ["Ga", "8m", -0.0001, 1.0001, 0.0845], ["Ga", "8m", 0.028, 0.972, 0.5756]], "relaxed_in": "r²SCAN", "starting_structure": "a calculated one from the Alexandria database"}, "values": {"filled_shells": {"La 5d": {"electrons_per_atom": 2.2, "centre_eV": -2.51, "lower_mark_eV": -7.3, "upper_mark_eV": -0.5}, "La 4f": {"electrons_per_atom": 0.2, "centre_eV": -1.5, "lower_mark_eV": -4.9, "upper_mark_eV": -0.2}, "Ru 4d": {"electrons_per_atom": 7.6, "centre_eV": -1.99, "lower_mark_eV": -4.5, "upper_mark_eV": -0.6}, "Ga 4s": {"electrons_per_atom": 1.0, "centre_eV": -6.56, "lower_mark_eV": -9.7, "upper_mark_eV": -2.5}, "Ga 4p": {"electrons_per_atom": 2.0, "centre_eV": -3.46, "lower_mark_eV": -8.2, "upper_mark_eV": -0.8}}, "states_at_the_fermi_level_per_eV_per_atom": 0.27, "mean_states_per_eV_per_atom_in_ranges_from_the_fermi_level": {"−1.5 to 0 eV": 0.52, "−0.3 to 0 eV": 0.31, "0 to 0.3 eV": 0.24, "0 to 1.5 eV": 0.34}, "shares_at_the_fermi_level_percent": {"Ga 4p": 52, "La 5d": 17, "Ru 4d": 15, "Ga 4s": 9, "La 4f": 5, "the rest": 3}, "states_at_the_fermi_level_per_eV_per_atom_of_its_element": {"La 5d": 0.34, "La 4f": 0.094, "Ru 4d": 0.61, "Ga 4s": 0.03, "Ga 4p": 0.17}}, "ground_state": {"method": "r²SCAN", "program": "our DFT code", "energy_above_hull_meV_per_atom": 32, "magnetic_order": "none"}, "notes_on_the_results": {"notes": ["Within 1.5 eV of the Fermi level the density of states, per eV and atom and averaged over about 0.1 eV, is highest (0.81) at −1.30 eV. It stays above half of that from −2.83 to −0.63 eV, which reaches beyond those 1.5 eV. Within 1.5 eV of the Fermi level it is lowest (0.23) at +0.25 eV.", "The remaining notes are on the crystal's structure and ground state.", "The crystal's relaxation moved far from the starting structure."]}, "run_times": {"this_property": ["Our DFT code, r²SCAN single point with density of states (30 atoms, 108 k-points, 605-point k-mesh for the density of states): 2.4 min on 16 vCPUs (Intel Xeon)."]}}